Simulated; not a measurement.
{"formula": "Ge2VBr6", "space_group": "C2/m", "property": "magnetic ground state among collinear orders", "method": {"name": "r²SCAN+U+rVV10 (U = 1 eV on V)", "program": "dft", "known_error": "On oxides and halides with a U in our tests, it told rightly whether a magnet has a net moment or is an antiferromagnet in 158 of 184, missed measured ordered moments by 0.3 μB on average, and gave an order to 10 of 11 that really have none. Its competing phases and elements may have used any of our builds. Put on one zero, their energies agreed within 0.13 meV per atom in nine of ten, but about one magnetic run in fifty ended in another state."}, "notes": ["The moments are spins alone, and a site's is that within a sphere whose radius is about 0.4 of its atom's shortest bond.", "In our tests on five chlorides and bromides, the gap in r²SCAN with a U was up to 1.5 eV too narrow."], "caution": "Some of these results are doubtful; see the notes after them.", "values": {"magnetic_order": "ferromagnetic", "kind_of_order_is_decided_in_this_method": false, "net_moment_μB_per_formula_unit": 3.0, "magnetisation_T": 0.14, "site_moments_μB": {"V": 2.59}, "list_of_orders": [{"order": "spins opposed in none of the V–V pairs at 3.92 Å, all at 7.81 Å and none at 8.69 Å", "energy_meV_per_magnetic_atom": 0.0}, {"order": "parallel spins", "energy_meV_per_magnetic_atom": 0}, {"order": "spins opposed in none of the V–V pairs at 3.92 Å, all at 7.81 Å and half at 8.69 Å", "energy_meV_per_magnetic_atom": 0.0}, {"order": "spins opposed in none of the V–V pairs at 3.92 Å, none at 7.81 Å and half at 8.69 Å", "energy_meV_per_magnetic_atom": 0.0}, {"order": "spins opposed in all of the V–V pairs at 3.92 Å, all at 7.81 Å and half at 8.69 Å", "energy_meV_per_magnetic_atom": 0.6}]}, "structure": {"cell": {"a": 16.924, "b": 3.919, "c": 7.811, "beta": 101.68}, "sites": [["Ge", "4i", 0.334, 0, 0.6718], ["V", "2a", 0, 0, 0], ["Br", "4i", 0.1596, 0, 0.0664], ["Br", "4i", 0.1587, 0, 0.5764], ["Br", "4i", 0.499, 0, 0.7663]], "relaxed_in": "r²SCAN+U+rVV10 (U = 1 eV on V)", "starting_structure": "a calculated one from the Alexandria database"}, "ground_state": {"method": "r²SCAN+U+rVV10", "program": "dft", "energy_above_hull_meV_per_atom": 17}, "notes_on_the_results": {"notes": ["By their coarse meshes of k-points, the list's energies can be several meV off.", "The lowest orders that were compared lie within 1 meV per magnetic atom of each other, so in this method the crystal would order only below about 10 K, if at all, unless other pairs of spins couple more strongly.", "The magnetic order is undecided, since the lowest states are too close to rank with confidence. One of them has opposed spins and no net moment, and the values are for another.", "No state is clearly lower than this one, of those found from 13 collinear starts. The list's distances and energies, per V, are from rougher runs with fewer k-points, on the structure relaxed from parallel spins. With the two compared states relaxed and with the full k-points, the best other state (spins opposed in all of the pairs at 3.92 Å, all at 7.81 Å and half at 8.69 Å) lies 0.2 meV per V lower. That is so slight that parallel spins are shown by convention. The gap depends on the order: in r²SCAN+U+rVV10 and on the same k-points, another state, with opposed spins and no net moment, has a gap that is 0.32 eV wider. The list leaves out further states, from 0.0 up."]}}